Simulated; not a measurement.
{"formula": "PrAs", "space_group": "Fm-3m", "property": "dilute substitutional solute", "of": {"solute": "V"}, "method": {"name": "r²SCAN+rVV10 supercell, relaxed in a fixed cell and corrected for its strain", "program": "our DFT code", "known_error": "In pure non-magnetic metals, plain r²SCAN missed 22 measured heats of solution by 0.13 eV on average and up to 0.5, 32 changes of volume by 0.6 Å³ and up to 3.8, with transition metals' the worst, and 18 bindings with a vacancy by 0.07 eV and up to 0.2, and all three heats at saturation were 0.3 to 0.7 eV too high; no compound was checked."}, "notes": ["One atom of V took the place of one of Pr or As in a supercell of 54 atoms that repeats every 12.9 Å, and the atoms were relaxed in the fixed cell. Each of two unlike sites was calculated.", "No site between the atoms was calculated. Each cell was relaxed again after the V had been pushed 0.3 Å off its place, so that no symmetry could hold it. That gained no more than 0.02 eV. A lower form may still have been missed. Zero-point motion and the entropy of vibrations are left out. The 4f electrons of Pr are held in the core, so their moments are left out, and their number can't change.", "The remaining notes are on the crystal's structure and ground state.", "Pr is calculated as trivalent, with its 4f electrons held in the core, so their moment and levels are left out. Its PAW file is pslibrary's, regenerated with an added f projector that was set by agreement with VASP."], "values": {"replaces": "Pr", "heat_of_solution_from_its_element_eV": 0.66, "chemical_potential_of_the_replaced_atom_for_that_heat_from_its_element_eV": -3.55, "heat_of_solution_at_saturation_eV": 1.99, "change_of_volume_Å3_per_solute_atom": -17.8, "solute_moment_μB": 2.4}, "structure": {"cell": {"a": 6.068}, "sites": [["Pr", "4a", 0, 0, 0], ["As", "4b", 0.5, 0.5, 0.5]], "relaxed_in": "r²SCAN+rVV10", "starting_structure": "a measured one from the Crystallography Open Database"}, "ground_state": {"method": "r²SCAN+rVV10", "program": "our DFT code", "energy_above_hull_meV_per_atom": 0, "magnetic_order_without_4f_moments": "none"}, "notes_on_the_results": {"notes": ["Its heat of solution on Pr is 0.66 eV, counted from bcc V (space group Im-3m). That is for the growth of the host that favours the solute most, with a chemical potential, counted from the element at 0 K, of −3.55 eV for Pr, in equilibrium with solid PrAs₂ from the Materials Project. The heat would be 2.64 eV on As, in the growth that favours each. So those differences needn't be site preferences. The V prefers the site of Pr to that of As by 5.53 eV where the host is grown poorest in Pr, and the site of As to that of Pr by 1.56 eV where it is poorest in As. At saturation the heat on Pr is 1.99 eV, with chemical potentials, counted from the elements at 0 K, of −1.28 eV for V and −3.50 eV for Pr, in equilibrium with solid VAs from the Materials Project. The higher the heat at saturation, the less dissolves.", "With the V on Pr, relaxing moves the nearest atoms: 6 As by 0.14 Å inwards. The V stays on the site, and as nearest neighbours has 6 As at 2.90 Å. By the cell's stress and the host's bulk modulus, each atom of V would shrink the crystal by 17.8 Å³, or 64% of a mean atom's volume. For the fixed cell's strain, 0.03 eV has been taken off its energy there. For a large misfit, larger cells changed the heats by up to 0.2 eV in our three tests, and may change them by more. The V has a moment of 2.41 μB. A real solute's may fluctuate or be screened, which this calculation can't show, and its size and heat depend on it. The cell has a net moment of 2.41 μB, along the solute's.", "On As the V would change the volume by +5.5 Å³, has a moment of 3.42 μB, and has 6 Pr at 3.17 Å."]}, "run_times": {"this_property": ["Choice of a supercell: 4 s on 16 vCPUs (AMD EPYC).", "Our DFT code, r²SCAN+rVV10 single point, 3 runs (2 atoms, 15×15×15 k-mesh): 11 to 12 s each on 4 vCPUs (Intel Xeon), summing to 35 s.", "Our DFT code, r²SCAN+rVV10 single point, 4 runs (54 atoms, spin-polarised): from 17 s (16 k-points) to 4.1 min (5×5×5 k-mesh) on 16 vCPUs, summing to 5.9 min.", "Our DFT code, r²SCAN+rVV10 relaxation in a fixed cell, 8 runs (54 atoms, 16 k-points): from 20 s (5 steps) to 8.3 min (spin-polarised, 5 steps) on 16 vCPUs, summing to 14 min.", "Together these used 5.4 vCPU-hours.", "Its runs, timed or not, include those on the perfect crystal, but not any shared ones behind its elements' energies and its competing phases."]}}